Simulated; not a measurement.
{"formula": "Y2O3", "space_group": "Ia-3", "property": "point defect", "of": {"defect": "Sb on Y's site", "site": ["Y", "8a", 0, 0, 0]}, "method": {"name": "r²SCAN supercell at one k-point, searched from several starting structures in PBEsol, corrected for its size, and set against HSE06's band edges, with the energies of the states that are stable or nearly so from a larger supercell of 160 atoms", "program": "VASP 6.6.1, with our DFT code for the band edges and the permittivity, and pydefect 0.10.1 for the correction", "known_error": "This sort of defect wasn't checked systematically, but donors' levels deeper than 0.1 eV were 0.4 eV from measured ones on average, and anion vacancies' 0.6 eV; formation energies were 0.5 eV off for Schottky and Frenkel pairs, nearly all in halides, and a like calculation of neutral oxygen vacancies was 0.8 eV off; those tests had no larger supercell."}, "notes": ["Only the nearest neighbours are listed, so longer bonds may be left out. An element's sites are numbered in the order in which the structure lists them. HSE06 often makes so wide a gap too narrow, by a few tenths of an eV or, in the widest, by over 2 eV, so levels may lie further from one edge or both than is given, and one just inside the true gap may be missed. The edges' error also passes into the formation energies of charged states, and of those with a shallow or localised carrier.", "The remaining notes are on the crystal's structure and ground state.", "The gap in r²SCAN is typically 20 to 30% too narrow, by our tests."], "caution": "The crystal's structure or ground state is in some doubt; see the notes after the results.", "values": {"host_band_gap_eV": 5.65, "stable_charges": [2, 0, -2], "transition_levels": [{"charges": "+2/0", "above_valence_band_eV": 3.17, "below_conduction_band_eV": 2.48}, {"charges": "0/-2", "above_valence_band_eV": 4.59, "below_conduction_band_eV": 1.07}], "formation_energy_with_fermi_level_at_valence_band_top_eV": {"+2": -4.85, "+1": -1.3, "0": 1.49, "-1": 6.28, "-2": 10.67}, "formation_energy_with_fermi_level_in_mid_gap_eV": 0.8, "growth_for_these_energies": {"favours_the_defect": "most", "chemical_potentials_from_elements_at_0_K_eV": {"Sb": 0.0, "Y": -5.67}, "in_equilibrium_with": ["elemental Sb", "solid Y₃SbO₇ from the Materials Project"]}, "capture_of_a_carrier": {"charge_before": 1, "captures": "electron", "zero_phonon_line_eV": 2.86, "relaxation_energy_eV": 1.19, "mean_phonon_energy_meV": 55, "huang_rhys_factor": 21.5, "classical_barrier_to_nonradiative_capture_eV": 0.58, "emission_peak_if_radiative_eV": 1.67, "emission_width_at_300_K_eV": 0.68}}, "structure": {"cell": {"a": 10.61}, "sites": [["Y", "8a", 0, 0, 0], ["Y", "24d", 0.2826, 0, 0.25], ["O", "48e", 0.0983, 0.1408, 0.6299]], "relaxed_in": "r²SCAN", "starting_structure": "a measured one from the Crystallography Open Database"}, "ground_state": {"method": "r²SCAN", "program": "our DFT code", "energy_above_hull_meV_per_atom": 0, "magnetic_order": "none"}, "notes_on_the_results": {"notes": ["Charges from +2 to −2 were calculated, in a supercell of 80 atoms whose images lie 10.6 Å apart. There, at one mean-value k-point, away from Γ, VASP relaxed 31 defect structures with PBEsol, and then, with r²SCAN, the best at each charge that the defect held. A relaxation stops, often at its first step in the second functional, once it is predicted to gain under 4 meV more in the first or 8 meV in the second, and that gain is counted. One that runs out of steps may have up to 50 meV left. The size correction (after Kumagai and Oba) uses a static permittivity of 12.8. Each of two sites of Y had its own search through the charges. The numbers here are for the site Y1, on which the defect costs least in r²SCAN, to within 0.05 eV, at a charge of 0.", "Aligned by the mean electrostatic potential, HSE06's valence-band top lies 0.74 eV below r²SCAN's, and its conduction-band bottom 0.24 eV above r²SCAN's, whose gap is 4.67 eV with the supercell's settings. Unless it is said below, a deep level stays put while those edges move, so its depth changes by that edge's shift.", "With r²SCAN, VASP also relaxed the states that are stable or nearly so in a larger supercell, of 160 atoms whose images lie 15.0 Å apart, and corrected them likewise. That changed their energies by −0.01 eV at +2, 0.00 eV at +1, −0.01 eV at 0, −0.02 eV at −1 and −0.09 eV at −2. The results include those changes, while the structures, the relaxation that follows a capture and any other state's energy are the first cell's. Counting from the valence-band top, the first cell alone gave (+2/0) at 3.17 eV; (0/−2) at 4.63 eV.", "The level (+2/0) takes more than one electron at once (negative U), and there the charge +1 lies 0.38 eV higher. The level (0/−2) takes more than one electron at once (negative U), and there the charge −1 lies 0.20 eV higher.", "At a charge of +2, it has 6 O at 2.03 Å, where Y had 6 O at 2.28 Å. At a charge of 0, it has 6 O at 2.26 to 2.39 Å, where Y had 6 O at 2.28 Å. At a charge of −2, it has 3 O at 2.26 Å, where Y had 6 O at 2.28 Å (of which 3 O are now 3.09 Å away), and lies 0.8 Å off the site.", "At a charge of +1 the defect can capture an electron from the conduction-band bottom, which frees 2.86 eV. The atoms then move, by 2.0 amu^½ Å in mass-weighted distance, and give 1.19 eV to phonons, so the emission peaks at 1.67 eV. Of that relaxation, 0.32 eV is the correction for the cell's size, mostly for the ions' polarisation beyond it. The motion and its forces are only those within the cell. By the forces that set off that motion, the phonons' mean energy is 55 meV, and so the Huang–Rhys factor is 22. That makes the band 0.60 eV wide at half its height in the cold, and 0.68 eV at 300 K. The two states' parabolas cross 0.58 eV up, which is the classical barrier to capture without light. Any error in HSE06's gap passes into these energies. This capture is at the level (+1/0), 2.80 eV above the valence-band top and 2.86 eV below the conduction-band bottom. That isn't among the levels above, since the state at a charge of +1 misses being stable by 0.38 eV where it comes nearest. In that state, with one unpaired electron, it has 6 O at 2.17 Å, where Y had 6 O at 2.28 Å. Stiff modes rule the phonons' mean energy, so the Huang–Rhys factor is a lower bound. The electron is taken from its band's edge, though by this method it first traps itself in this crystal, by perhaps 0.41 eV, which would lower the zero-phonon line by as much. In our tests in GaN, this method's emission peaks were 0.15 to 0.9 eV too low.", "The levels on the other site are only for information, and are from r²SCAN's energies in the first supercell, counted from HSE06's valence-band top. On Y2 it costs 0.22 eV more in mid-gap, and has (+2/0) at 3.13 eV.", "O₂ is taken as no richer than at 1000 K and 1 bar, and all else is at 0 K. With the Fermi level less than 2.43 eV above the valence-band top, or less than 0.32 eV below the conduction-band bottom, its energy is below zero, so it would form until it had pushed the Fermi level back.", "The functionals r²SCAN, HSE06 and DD-RSH-CAM agree that this defect can turn positive (a donor level) or negative (an acceptor level), and that it is stable at a charge of +2, 0 and −2. A level counts here however deep it is, and needn't dope the crystal. Of the levels that can be compared, (+2/0) differs most: r²SCAN, HSE06 and DD-RSH-CAM put it 56%, 56% and 62% of the way up their gaps, and differ by 6% of the gap. These results aren't independent: each hybrid starts from r²SCAN's structures and spins and tries no other charge, and r²SCAN takes HSE06's band edges.", "Across a series of dopants on Y's site in this crystal, r²SCAN, HSE06 and DD-RSH-CAM mostly agree on the trend of the levels that all three give as values. Among 10 dopants, 11 pairs of those levels have the same charges and lie at least 5% of the gap apart in some functional, and all three put 9 of these pairs in the same order. That leaves out any level that one of them doesn't settle, on which they may agree less. On whether a dopant can turn positive, negative, both or neither anywhere in the gap, they agree for 6 of the 8 whose stable charges all three give.", "The remaining notes are on the crystal's structure and ground state.", "Only estimates put some other structures of this formula higher, so one may still be lower. They rest partly on a stored DFT result in ABINIT's r²SCAN, shifted by a fit to the scale of our DFT code's r²SCAN, and partly on structures that a learned potential relaxed, and DFT didn't."]}, "run_times": {"this_property": ["Our DFT code, r²SCAN single point (40 atoms, 3×3×3 k-mesh): 11 s on 4 vCPUs (Intel Xeon 6975P-C).", "Our DFT code, HSE06 single point with band energies (40 atoms, 2×2×2 k-mesh, bands at 2 k-points): 1.7 min on 16 vCPUs (AMD EPYC).", "Our DFT code, r²SCAN single point with band energies (40 atoms, 32 k-points, bands at 4 k-points): 79 s on 4 vCPUs (AMD EPYC 7R43).", "Our DFT code, r²SCAN DFPT Γ-point phonons, permittivity and Born charges with their ground state (40 atoms, 3×3×3 k-mesh, further k-points of its own for the field's response): 6 s on one H100 GPU.", "pydefect, finite-size charge corrections, 30 runs: 1 to 5 s each on 4 vCPUs, summing to 66 s.", "Its runs, timed or not, include those on the perfect crystal, and any on an element, but not those behind its hull of competing phases."]}}